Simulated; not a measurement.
{"formula": "Zr2O", "space_group": "P4_2/mnm", "property": "optical response and colour of a metal", "method": {"name": "r²SCAN", "program": "dft", "known_error": "In our tests on 21 metals, its reflectance near 633 nm missed the measured one by 4 percentage points in the median, but by 19 to 28 in copper, TiN and AuAl₂, and in an earlier test by 38 in VN."}, "notes": ["The spectrum is that of independent particles, without local fields or spin–orbit coupling. The free electrons' damping isn't calculated, but taken as 0.1 eV. The transitions between bands are smeared by 0.1 eV, and their lifetimes, which would smooth peaks and dips, are left out.", "A reflectance is a flat surface's at normal incidence, and the colour is that of its mirror reflection in daylight. They and ε are means over polarisations. The film is free-standing and has that mean ε, and the sunlight is AM1.5G. The sphere is far smaller than the wavelength, and a value for a range is a mean over photon energy.", "The lowest plasmon is taken as the first energy at which ε₁ rises through zero with an ε₂ under 2, or under 5 if that zero is sharp. The strongest peak of energy loss can lie far higher. Over 8 eV ε₁ often grazes zero, so the plasmon can be many eV wide, and another zero could have counted. Its energy hasn't been tested against measurement."], "values": {"unscreened_plasma_energy_of_free_electrons_eV": 3.96, "polarisation_of_plasmon_and_onset": "none, as they are those of the mean ε", "lowest_plasmon_eV": 8.19, "interband_onset_eV": null, "reflectance_percent": {"450 nm": 49, "550 nm": 47, "633 nm": 48, "650 nm": 48}, "permittivity_at_633_nm": {"ε1": 7.4, "ε2": 19}, "interband_ε2": {"0.5 eV": 21, "0.75 eV": 22, "1 eV": 22, "1.25 eV": 17, "1.5 eV": 13, "2 eV": 18, "3 eV": 16, "5 eV": 9.2}, "colour_CIELAB": {"L*": 74, "a*": 1, "b*": -1, "C*": 1}, "sunlight_absorbed_by_an_opaque_piece_percent": 50, "daylight_through_a_10_nm_film_percent": 25, "width_of_hyperbolic_range_eV": 0.0, "absorption_of_a_small_sphere_in_water_um2_per_um3": {"400 to 700 nm": 13, "700 to 1350 nm": 6.7}, "mean_interband_ε2_from_800_to_2500_nm": 19}, "structure": {"cell": {"a": 5.406, "c": 3.29}, "sites": [["Zr", "4f", 0.2889, 0.2889, 0], ["O", "2a", 0, 0, 0]], "relaxed_in": "r²SCAN", "starting_structure": "a calculated one from the Alexandria database"}, "ground_state": {"method": "r²SCAN", "program": "dft", "energy_above_hull_meV_per_atom": 58, "magnetic_order": "none"}, "notes_on_the_results": {"notes": ["The free electrons' plasma energy is 3.96 eV (3.9 across c and 4.0 along c). The mean ε₁ first rises through zero at 0.88 eV, but with an ε₂ of 25 that is too damped to count as a plasmon. The lowest zero that is sharp, or has little loss, is the plasmon at 8.19 eV.", "Up to 8 eV, the mean ε₂ of the transitions between bands has local peaks of 22 at 0.9 eV and 19 at 2.0 eV. It is already over 1 at 0.3 eV, the lowest energy that is looked at, so no onset is given. A clear window, in which it stays under 1 just above the plasmon, is looked for only where the plasmon lies under 5 eV.", "At 633 nm, depending on the polarisation, it reflects 47% across c and 50% along c, a contrast of 2 points by the unrounded values.", "The absorption of a small sphere of it in water has no strong, clear peak between 0.5 and 5 eV, but rises to 56 μm² per μm³ by 5 eV. The sphere's plasmon needs ε₁ near −3.5 and a small ε₂.", "From 2.85 eV to 4.43 eV, ε₁ is negative for one polarisation and positive for another, and that is the widest of several such stretches. But to count as hyperbolic it has to be larger in size than ε₂ in both, and no such range is 0.05 eV wide. Within that stretch it comes nearest at 3.76 eV, where ε is −3.9 + 9.0i across c and 6.2 + 11i along c.", "The remaining notes are on the crystal's structure and ground state.", "The crystal lies 58 meV per atom above another structure of this formula, one from OQMD in space group P-31m."]}, "run_times": {"this_property": ["r²SCAN single point with independent-particle optics (6 atoms, 576 k-points, 144-point k-mesh for the optics, 82 bands, k·p interpolation between the k-points): 39 s on 4 vCPUs (AMD EPYC)."]}}